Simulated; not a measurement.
{"formula": "Mg3Cr2Si3O12", "space_group": "Ia-3d", "property": "effective masses", "method": {"name": "r²SCAN+U without spin–orbit coupling or phonons, as the bare bands' conductivity masses, averaged over each edge's carriers at 300 K", "program": "The DFT code and BoltzTraP2 26.3.1"}, "notes": ["The distance to the next band is the least at one k-point, among the states within 0.1 eV of the edge.", "The moments are held in their order, which a real crystal may have lost at 300 K. Another order, even of nearly the same energy, can halve or double a heavy mass.", "These masses can depend strongly on the U, and with the same U two codes differed by a quarter in one of our tests. Real carriers in such a crystal may hop as small polarons, which are left out.", "The remaining notes are on the crystal's structure and ground state.", "In our tests on oxides, the gap in r²SCAN with a U missed measured ones by 0.5 eV on average, and was about as often too wide as too narrow.", "r²SCAN+U can choose the wrong magnetic order, or give one to a crystal that really has none."], "caution": "Some of these results are doubtful; see the notes after them.", "structure": {"cell": {"a": 11.609}, "sites": [["Mg", "24c", 0.125, 0, 0.25], ["Cr", "16a", 0, 0, 0], ["Si", "24d", 0.375, 0, 0.25], ["O", "96h", 0.0338, 0.0541, 0.657]], "relaxed_in": "r²SCAN+U (U = 1 eV on Cr)", "starting_structure": "a calculated one from the Materials Project"}, "values": {"electron_mass_mₑ": 42, "electron_density_of_states_mass_mₑ": 32, "effective_density_of_conduction_states_at_300_K_per_cm3": 4.5e+21, "conduction_bottom_at": "Γ", "distance_to_the_next_conduction_band_of_its_spin_eV": 0.0, "hole_mass_mₑ": 4.8, "hole_density_of_states_mass_mₑ": 6.5, "effective_density_of_valence_states_at_300_K_per_cm3": 4.2e+20, "valence_top_at": "H", "distance_to_the_next_valence_band_of_its_spin_eV": 0.0}, "ground_state": {"method": "r²SCAN+U", "program": "dft", "energy_above_hull_meV_per_atom": 49, "magnetic_order": "antiferromagnetic", "kind_of_order_is_decided_in_this_method": false}, "notes_on_the_results": {"notes": ["The conduction band comes within 0.02 eV of its bottom at H too.", "Three bands of one spin meet at the conduction bottom, to within 5 meV.", "Two bands of one spin meet at the valence top, to within 5 meV.", "The remaining notes are on the crystal's structure and ground state.", "The magnetic order is undecided, since the lowest states are too close to rank with confidence.", "The gap depends on the order: in r²SCAN+U and on the same k-points, another state, with a net moment of 1.5 μB per formula unit, has a gap that is 0.15 eV narrower."], "on_the_method": {"known_error": "We have no test on magnets or on bands as narrow as its electrons' and holes', whose masses depend strongly on the functional and the U, and whose real carriers often hop as small polarons."}}, "run_times": {"this_property": ["r²SCAN+U single point with band energies, 8 runs (80 atoms, 4×4×4 k-mesh, spin-polarised): from 35 s (bands at 7 k-points) to 5.3 min (bands at 160 k-points) on 16 vCPUs (AMD EPYC), summing to 27 min.", "BoltzTraP2, band interpolation and Boltzmann transport (80 atoms, 40 bands, 174 irreducible k-points): 10 s on 4 vCPUs (AMD EPYC).", "Together these used 7.2 vCPU-hours."]}}